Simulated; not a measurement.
{"formula": "MgAg2Cd", "space_group": "Fm-3m", "property": "Seebeck coefficient against doping and temperature", "of": {"carriers": "holes"}, "method": {"name": "Boltzmann equation at a constant relaxation time, on HSE06's bands with spin–orbit coupling, as our own script fitted them to its levels and r²SCAN's", "program": "The DFT code and BoltzTraP2 26.3.1", "known_error": "In our tests on five undoped semimetals at 300 K, it had the wrong sign in two, and missed the measured coefficients by 8 to 79 μV/K, while it gave another, Fe₂VAl, a false gap of about 1 eV. In later tests with the DFT code on ScAs and WSi₂, whose bands overlap by over 1 eV, it had the right signs, and missed their small coefficients by up to 7 μV/K. Our only test on a doped crystal whose bands overlap by over 0.1 eV in r²SCAN was Cu₃SbSe₄, which is really a semiconductor, and there it missed measured coefficients by up to 370 μV/K."}, "notes": ["Each mass is that of one parabolic band with as many holes and the same conductivity or Seebeck coefficient. Those are of the holes alone, and count the undoped crystal's own among them. The Seebeck mass is null where no such band was found.", "While one sign of carrier conducts, the coefficient depends on how the relaxation time changes with energy, and not on its length. The second set of values has scattering in proportion to the density of states, which in doped crystals missed measurements by more, nearly always falling short, and sometimes had the wrong sign. Among undoped semimetals it had the measured sign in CoSi, NbP, NbAs, TaAs and ScAs, but on r²SCAN's bands not in Fe₂VAl.", "Doping only moves the Fermi level in the static crystal's bands, which is crude at 10²¹ per cm³. Phonon drag and polarons are left out, and whether the crystal can be so doped or so heated isn't calculated."], "caution": "Some of these results are doubtful; see the notes after them.", "structure": {"cell": {"a": 6.64}, "sites": [["Mg", "4a", 0, 0, 0], ["Ag", "8c", 0.25, 0.25, 0.25], ["Cd", "4b", 0.5, 0.5, 0.5]], "relaxed_in": "r²SCAN", "starting_structure": "a measured one from the Crystallography Open Database"}, "values": {"seebeck_coefficient_microvolt_per_K": null}, "ground_state": {"method": "r²SCAN", "program": "dft", "energy_above_hull_meV_per_atom": 0, "magnetic_order": "none"}, "notes_on_the_results": {"notes": ["The fit to HSE06's levels misses by more than our check allows. The interpolation misses further points by about 24 meV, which is more than our check allows. So the figures are only a guide, and aren't counted as this crystal's values.", "The bands are r²SCAN's, corrected by a fit to HSE06's own levels at 59 k-points. Near the edges the fit misses a point that is left out of it by about 40 meV, on average.", "The bands have an overlap of 6.55 eV, against an overlap of 6.01 eV in r²SCAN with spin–orbit coupling. A narrow gap or an overlap can change much with the method, and these results with it.", "Within 0.3 eV of their top, the valence bands have maxima at Γ (one valley).", "BoltzTraP2 interpolated the bands from 658 k-points that symmetry leaves distinct, and misses further points in and around the overlap by about 24 meV.", "If the real crystal has a gap, even HSE06 may leave it too narrow or closed, since the structure was relaxed without one, which can move the bonds that set it.", "The undoped crystal's own electrons and holes change the coefficient by 10 μV/K or more up to 10²¹ per cm³ at 300 K, up to 10²¹ at 600 K and up to 10²¹ at 900 K, and the second set's often at heavier doping and lower temperature too. Those values hang on the overlap, and on giving electrons and holes the same relaxation time.", "The undoped values hang on the overlap, and the coefficient above all on the assumption that electrons and holes have the same relaxation time. At 300, 600 and 900 K the two sets disagree even in its sign, so the bands alone don't settle it.", "The highest power factor is sought among the dopings of 10¹⁷ to 10²¹ per cm³ that give the coefficient the carriers' own sign, and leave the Fermi level within 0.5 eV of the overlap. At 600 and 900 K it is still rising at one of those limits. At 300, 600 and 900 K its coefficient is under 100 μV/K in size, so the carriers' own conduction of heat would leave a poor thermoelectric.", "The remaining notes are on the crystal's structure and ground state.", "Learned potentials relaxed some other structures of this formula and put them higher, and DFT didn't calculate them, so one may still be lower."]}, "run_times": {"this_property": ["r²SCAN+SOC single point with band energies, 4 runs (4 atoms, 9×9×9 k-mesh): from 14 s (bands at 4 k-points) to 26 s (bands at 51 k-points) on 4 vCPUs (Intel Xeon), summing to 79 s.", "r²SCAN+SOC single point with band energies, 6 runs (4 atoms, 9×9×9 k-mesh): from 8 s (bands at 139 k-points) to 20 s (bands at 127 k-points) on 16 vCPUs, summing to 93 s.", "Gaussian-process model of a hybrid's correction to the bands, 4 runs: 1 to 2 s each on 4 vCPUs (AMD EPYC), summing to 7 s.", "HSE06+SOC single point with band energies, 3 runs (4 atoms, 4×4×4 k-mesh, light settings): from 17 s (bands at 28 k-points) to 23 s (bands at 3 k-points) on 16 vCPUs, summing to 57 s.", "BoltzTraP2, band interpolation and Boltzmann transport (4 atoms, 9 bands, 658 irreducible k-points): 34 s on 4 vCPUs (AMD EPYC).", "BoltzTraP2, band interpolation and search for valleys (4 atoms, 9 bands, 658 irreducible k-points): 28 s on 4 vCPUs (AMD EPYC).", "Together these used 50 vCPU-minutes."]}}